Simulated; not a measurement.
{"film": "amorphous Ga–Zn oxide (Ga:Zn = 5:1)", "defect": "two added H, from a split H₂", "method": "Plane-wave PAW DFT in VASP 6.6.1, with the potentials In_d, Ga_d_GW, Zn, O and H, at 450 eV, in a periodic amorphous cell of about 72 metal atoms, made self-consistent at the one k-point (¼, ¼, ¼). Each run begins with a rough one in PBEsol, which in a charged cell gives a BRMIX warning, as it starts from neutral atoms. Every run is a single point at a structure that r²SCAN relaxed in our DFT code, in a cell that a learned potential had quenched. A defect's structure is a minimum from a search about one site. It needn't be the lowest there, nor its charge the stable one. The cell has one defect for about 100 O, and a uniform background cancels any charge. Its O are matched to the perfect film's by the least movement, which also names any vacant site, and a distance from the defect is from the nearest of that site and its H. r²SCAN and LAK are meta-GGAs, and HSE06 is a screened hybrid. A shift is a core electron's binding energy, as XPS sees it, less its element's mean in the perfect cell. An initial-state shift has no hole, and is that of the depth of r²SCAN's 1s level, for the metals too. A shift with the hole comes from the cost in total energy of taking an electron from one atom's O 1s, In 3d, Ga 2p or Zn 2p shell and out of the cell, while the valence electrons relax, without spin, and the atoms and the other core electrons are held. That cost less the 1s level's depth is set against its mean over eight O, or two atoms of that metal, drawn at random from the perfect cell, and the difference is added to the initial-state shift. A defect's cell is aligned with the perfect one on the levels of the half of the atoms that lie furthest from the defect. The atoms described are any hydroxyl's O, the nearest metal to any H on metal and, where electrons are trapped, the nearby metal or pair of metals whose spheres gain most s electrons in r²SCAN. Beside an H, those must also match the metals that hold the electrons in our DFT code. If that leaves no O or no metal, the most changed one is added, which is that within 4 Å whose 1s level the defect moves most, up or down. In, Ga and Zn count as bonded to O within 2.65, 2.35 and 2.5 Å, and to H within 2.45, 2.2 and 2.25, and H to O within 1.3.", "film's_making": "The film is modelled by 8 cubic, periodic and stoichiometric cells of 174 atoms, with no surface and no hydrogen of their own. A learned potential cooled each from a melt, at 10 K/ps from 1,900 to 700 K, at no pressure. r²SCAN relaxed the cells to zero pressure, though a cube keeps a shear stress of about 1 GPa, and aged them: it put a vacancy (neutral, and +2) or a proton at each O, or a hydride beside each metal atom, relaxed, undid that and relaxed again, and kept any form that was over 0.04 eV lower with no O–O or metal–metal bond. A wider search can still find lower ones. A sputtered or ALD film isn't made so, and its structure may differ.", "known_errors": "An initial-state shift can have the wrong sign beside a defect: in our first 450 or so defects, r²SCAN's hole added 0.4 to 1.0 eV at a hydroxyl, and took 0.3 to 1.0 eV from a metal with trapped electrons, 0.2 ± 0.1 from a hydride's metal and 0.1 ± 0.2 from an O beside a vacancy. Beside a charged defect that was alone, with no free carriers, the shifts would be roughly 0.2 eV higher for each positive charge and lower for each negative one, which can be 100% of them, and that isn't added. The few drawn atoms leave the zero of the shifts with a hole unsure by about 0.04 eV, or 8% of a shift of 0.5 eV. In five defects' cells, a cutoff of 600 eV or four k-points moved r²SCAN's shifts by at most 0.01 eV, or 2% of their mean size. Between gases, such shifts were within about 5% of those of PySCF with all electrons, though each metal had only two or three gases. No larger cell was tried, and no second code has repeated a film.", "lab_check": "Against hydroxyls' measured O 1s shifts in eight crystalline hydroxides and oxyhydroxides, r²SCAN's were 14% (0.16 eV) off on average, mostly too small, which passes our bar of 25%. LAK's and HSE06's were 12% off. In amorphous InGaZnO₄, ZnGa₂O₄ and ZnAl₂O₄, seven separations of O 1s from a metal's line, less the same in that metal's own oxide, were 92% (0.23 eV) off in r²SCAN, which misses that bar, though the sources themselves scatter by 0.1 to 0.3 eV. The shifts of metal–metal bonds in GaSe and InSe had the right sign and were 33% too small, but are too few for a test. No shift at a vacancy or a hydride was checked.", "series": "XPS shifts: split H₂ molecules in amorphous Ga–Zn oxide (Ga:Zn = 5:1)", "cell": {"name": "cell 2, site 107", "atoms_with_no_defect": "Ga60 Zn12 O102", "side_Å": 12.89, "film's_density_g/cm³": 5.2}, "charge": "0", "hydrogen_is": "one H on metal and a hydroxyl", "atoms_within_4_Å_of_the_defect_or_described_below,_by_their_numbers_in_this_cell,_xyz_in_Å": "H 174: 0.00 0.00 0.00; H 175: 1.50 -0.23 -0.19; O 104: 2.34 0.08 -0.59; Ga 41: -1.00 0.66 -1.07; Ga 27: 1.95 1.53 -1.70; Ga 42: 4.00 -0.52 0.14; O 126: -1.94 1.66 0.30; O 102: -1.24 -0.92 -2.10; O 138: 0.18 1.88 -1.97; Zn 64: -1.11 -2.39 -0.81; O 107: 1.09 -1.25 2.43; O 108: 0.93 2.20 1.59; O 169: 0.56 -2.93 0.10; O 140: -2.46 -1.52 0.49; Ga 47: -0.81 2.60 1.36; O 92: 3.92 -2.30 -0.24; O 134: 4.14 -0.13 1.88; O 154: 2.72 2.94 -0.77; Ga 18: 1.13 -3.02 1.84; Ga 38: 2.95 -1.13 2.95; O 133: -2.74 1.23 -1.99; Ga 8: 2.44 3.14 0.99; O 171: 2.90 1.52 -3.26; O 157: 5.24 0.34 -0.87; Ga 5: 1.61 -4.09 -0.89; O 164: 2.95 -2.95 2.26; O 167: 2.58 -3.38 -2.35; Ga 14: 4.17 -2.49 -2.07", "atoms": [{"line": "O 1s of atom 104", "is": "a hydroxyl's O", "neighbours_(and_how_many_O_each_metal_has)": "Ga at 1.87 Å (4 O), Ga at 1.91 Å (4 O); H at 0.988 Å", "from_the_defect_Å": 0.99, "in_the_perfect_film": "Ga at 1.77 Å (4 O), Ga at 1.79 Å (4 O)", "moved_from_there_Å": 0.21, "initial-state_shift_in_r²SCAN_eV": 1.22, "of_which_the_change_from_the_perfect_film_eV": 2.13, "shift_with_the_hole_eV": {"r²SCAN": 1.78, "LAK": 1.88, "HSE06": 1.81}}, {"line": "Ga 2p of atom 41", "is": "the nearest metal to an H on metal", "neighbours": "O at 1.90, 1.92, 1.94 and 2.05 Å; H at 1.60 Å; nearest metal Ga at 2.80 Å", "from_the_defect_Å": 1.6, "in_the_perfect_film": "O at 1.81, 1.83, 1.87 and 1.89 Å; nearest metal Ga at 2.71 Å", "moved_from_there_Å": 0.28, "initial-state_shift_in_r²SCAN_eV": -0.39, "of_which_the_change_from_the_perfect_film_eV": -0.66, "shift_with_the_hole_eV": {"r²SCAN": -0.5, "LAK": -0.5, "HSE06": -0.53}}], "other_atoms_within_4_Å": {"columns": "the atom (and its neighbours), its distance from the defect in Å, its initial-state shift in r²SCAN, and the change in that from the perfect film, in eV", "rows": ["Ga 27 (4 O) 2.37 0.29 0.72", "Ga 42 (4 O) 2.54 0.03 0.63", "O 126 (Ga3) 2.57 0.10 -0.49", "O 102 (Ga2Zn) 2.61 -0.53 -0.63", "O 138 (Ga2Zn) 2.72 0.25 0.07", "Zn 64 (4 O) 2.76 -0.11 -0.08", "O 107 (Ga3) 2.84 0.00 -0.21", "O 108 (Ga3) 2.87 0.71 -0.01", "O 169 (Ga2Zn) 2.87 0.11 0.53", "O 140 (Ga2Zn) 2.93 -0.14 -0.13", "Ga 47 (4 O) 3.05 -0.18 -0.17", "O 92 (Ga3) 3.19 0.01 0.05", "O 134 (Ga2Zn) 3.36 -0.01 0.10", "O 154 (Ga2Zn) 3.44 0.75 0.40", "Ga 18 (4 O, was 5 O) 3.47 0.00 -0.09", "Ga 38 (5 O) 3.57 -0.20 -0.26", "O 133 (Ga4) 3.60 -0.37 -0.41", "Ga 8 (4 O) 3.70 0.24 0.06", "O 171 (Ga2Zn) 3.81 0.19 0.22", "O 157 (Ga2Zn) 3.85 0.15 0.22", "Ga 5 (4 O) 3.93 -0.42 -0.08", "O 164 (Ga3, was Ga4) 3.94 -0.25 -0.52", "O 167 (Ga3) 3.97 -0.06 -0.07", "Ga 14 (4 O) 3.97 -0.05 0.00"]}, "initial-state_shifts_in_r²SCAN_of_the_cell's_101_O_other_than_a_hydroxyl's": {"mean_change_from_the_perfect_film_of_the_15_within_4_Å_eV": -0.06, "greatest_eV": {"here": 0.8, "at_the_same_sites_in_the_perfect_film": 0.72}, "number_over_+0.8_eV": {"here": 0, "at_the_same_sites_in_the_perfect_film": 0}}, "mean_seconds_for_one_hole_on_16_vCPUs,_with_the_last_two_starting_from_r²SCAN's_orbitals": {"the start in PBEsol": 285, "r²SCAN": 342, "LAK": 308, "HSE06": 2890}, "run_times": ["r²SCAN ground state, with core levels and field gradients, in VASP, 2 runs (174 to 176 atoms): 493 to 836 s each on 16 vCPUs (AMD EPYC, Intel Xeon).", "single points with a core hole in r²SCAN, then LAK, then HSE06, in VASP, 2 runs (176 atoms): 3,274 to 4,382 s each on 16 vCPUs (Intel Xeon).", "LAK ground state, with core levels and field gradients, in VASP (176 atoms): 637 s on 16 vCPUs (AMD EPYC).", "HSE06 ground state, with core levels and field gradients, in VASP (176 atoms): 4,224 s on 16 vCPUs (AMD EPYC)."]}